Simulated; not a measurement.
{"formula": "MgAl2TiO6", "space_group": "R3", "property": "point defect", "of": {"defect": "Li on Mg's site"}, "method": {"name": "HSE06 supercell at one k-point, with the atoms held where r²SCAN left them after a search in PBEsol, and corrected for its size", "program": "VASP 6.6.1, with our DFT code for the band gap and the permittivities, and pydefect 0.10.1 for the correction", "known_error": "Only two deep acceptors' levels were checked, which were 0.06 and 0.13 eV deeper than measured; it binds localised holes less deeply than our study in r²SCAN, by up to 2 eV in the widest gaps."}, "notes": ["Charges from +1 to −1 were calculated, in a supercell of 80 atoms whose images lie 9.8 Å apart. There, at one mean-value k-point, away from Γ, VASP relaxed ten defect structures with PBEsol, and then, with r²SCAN, the best at each charge that the defect held. A relaxation stops, often at its first step in the second functional, once it is predicted to gain under 4 meV more in the first or 8 meV in the second, and that gain is counted. One that runs out of steps may have up to 50 meV left. The size correction (after Kumagai and Oba) uses a static permittivity of 13.8 to 15.0 by axis.", "Only the nearest neighbours are listed, so longer bonds may be left out.", "In such a compound of Ti, HSE06's gap may be too wide as well as too narrow, and the levels' depths err with it.", "The remaining notes are on the crystal's structure and ground state.", "In a wide-gap oxide of Ti, V, Nb, Ta, Mo or W, the gap in r²SCAN is typically 0 to 15% below the measured edge of absorption, by our tests."], "structure": {"cell": {"a": 4.918, "c": 13.263}, "sites": [["Mg", "3a", 0, 0, 0], ["Al", "3a", 0, 0, 0.2132], ["Al", "3a", 0, 0, 0.7088], ["Ti", "3a", 0, 0, 0.5036], ["O", "9b", 0.03, 0.3474, 0.7814], ["O", "9b", 0.0552, 0.7004, 0.2782]], "relaxed_in": "r²SCAN", "starting_structure": "a calculated one from the Alexandria database"}, "values": {"host_band_gap_eV": 5.24, "stable_charges": [0, -1], "further_charges_may_be_stable": true, "transition_levels": [{"charges": "0/-1", "above_valence_band_eV": 0.8, "below_conduction_band_eV": 4.44}]}, "ground_state": {"method": "r²SCAN", "program": "our DFT code", "energy_above_hull_meV_per_atom": 46, "magnetic_order": "none"}, "notes_on_the_results": {"notes": ["VASP then ran HSE06 on two of the defect's structures and on the perfect cell, with the atoms held. Those are the states that were stable in r²SCAN or might become so, and the hybrid hasn't tested any other charge. The valence-band top is the perfect cell's highest level, moved by r²SCAN's step from its k-point to the true top, and the gap of 5.2 eV is HSE06's by our DFT code.", "As the Fermi level rises through the gap, the defect's charge goes from 0 to −1. (0/−1) lies 0.80 eV above the valence-band top and 4.44 eV below the conduction-band bottom. No positive state was found to be stable in the gap (but no starting structure put a second hole into the first one's distortion).", "Counting from the valence-band top, the study from r²SCAN's energies, in the same gap, has (0/−1) at 1.25 eV. That study's energy at a charge of 0 isn't plain r²SCAN's, whose self-interaction tends to spread a carrier. The trapped hole's energy is taken from its orbital, as calculated in the same structure without that carrier.", "At a charge of −1, it has 6 O at 1.97 to 2.29 Å, where Mg had 6 O at 2.00 to 2.16 Å. At a charge of 0, with one unpaired electron and 66% of the atoms' spin on one O, it has 6 O at 1.96 to 2.27 Å, where Mg had 6 O at 2.00 to 2.16 Å.", "With self-interaction taken out, the study in r²SCAN traps a hole 1.25 eV from the valence-band top, at a charge of 0. Methods can differ by half an eV or more on such a carrier, even on one structure."]}, "run_times": {"this_property": ["Our DFT code, r²SCAN single point (10 atoms, 100 k-points): 6 s on 4 vCPUs (Intel Xeon).", "Our DFT code, HSE06 single point with band energies (10 atoms, 4×4×4 k-mesh, bands at 2 k-points): 18 s on 16 vCPUs (Intel Xeon).", "Our DFT code, r²SCAN single point with band energies (10 atoms, 6×6×6 k-mesh, bands at 4 k-points): 11 s on 4 vCPUs (Intel Xeon).", "Our DFT code, r²SCAN DFPT Γ-point phonons, permittivity and Born charges with their ground state (10 atoms, 100 k-points, further k-points of its own for the field's response): 15 s on 16 vCPUs (Intel Xeon).", "pydefect, finite-size charge corrections, 17 runs: 2 to 3 s each on 4 vCPUs (AMD EPYC), summing to 35 s.", "Its runs, timed or not, include those on the perfect crystal, and the semilocal search for the defect's structures."]}}